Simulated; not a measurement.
{"formula": "YScGa6", "space_group": "P4/mmm", "property": "optical response and colour of a metal", "method": {"name": "r²SCAN", "program": "dft", "known_error": "In our tests on 21 metals, its reflectance near 633 nm missed the measured one by 4 percentage points in the median, but by 19 to 28 in copper, TiN and AuAl₂, and in an earlier test by 38 in VN."}, "notes": ["The spectrum is that of independent particles, without local fields or spin–orbit coupling. The free electrons' damping isn't calculated, but taken as 0.1 eV. The transitions between bands are smeared by 0.1 eV, and their lifetimes, which would smooth peaks and dips, are left out.", "A reflectance is a flat surface's at normal incidence, and the colour is that of its mirror reflection in daylight. They and ε are means over polarisations. The film is free-standing and has that mean ε, and the sunlight is AM1.5G. The sphere is far smaller than the wavelength, and a value for a range is a mean over photon energy.", "The lowest plasmon is taken as the first energy at which ε₁ rises through zero with an ε₂ under 2, or under 5 if that zero is sharp. The strongest peak of energy loss can lie far higher. Over 8 eV ε₁ often grazes zero, so the plasmon can be many eV wide, and another zero could have counted. Its energy hasn't been tested against measurement."], "values": {"unscreened_plasma_energy_of_free_electrons_eV": 6.73, "polarisation_of_plasmon_and_onset": "none, as they are those of the mean ε", "lowest_plasmon_eV": 14.39, "interband_onset_eV": null, "reflectance_percent": {"450 nm": 71, "550 nm": 71, "633 nm": 69, "650 nm": 69}, "permittivity_at_633_nm": {"ε1": -12, "ε2": 36}, "interband_ε2": {"0.5 eV": 52, "0.75 eV": 21, "1 eV": 18, "1.25 eV": 33, "1.5 eV": 43, "2 eV": 35, "3 eV": 13, "5 eV": 8.2}, "plasmonic_quality_−ε1/ε2_at_633_nm": 0.33, "colour_CIELAB": {"L*": 87, "a*": -2, "b*": 0, "C*": 2}, "sunlight_absorbed_by_an_opaque_piece_percent": 29, "daylight_through_a_10_nm_film_percent": 11, "width_of_hyperbolic_range_eV": 0.0, "absorption_of_a_small_sphere_in_water_um2_per_um3": {"400 to 700 nm": 9.7, "700 to 1350 nm": 3.7}, "mean_interband_ε2_from_800_to_2500_nm": 30}, "structure": {"cell": {"a": 4.166, "c": 8.305}, "sites": [["Y", "1a", 0, 0, 0], ["Sc", "1b", 0, 0, 0.5], ["Ga", "1c", 0.5, 0.5, 0], ["Ga", "1d", 0.5, 0.5, 0.5], ["Ga", "4i", 0, 0.5, 0.26]], "relaxed_in": "r²SCAN", "starting_structure": "a calculated one from the Alexandria database"}, "ground_state": {"method": "r²SCAN", "program": "dft", "energy_above_hull_meV_per_atom": 31, "magnetic_order": "none"}, "notes_on_the_results": {"notes": ["The mean ε₁ first rises through zero at 1.20 eV, but with an ε₂ of 34 that is too damped to count as a plasmon. The lowest zero that is sharp, or has little loss, is the plasmon at 14.39 eV.", "Up to 8 eV, the mean ε₂ of the transitions between bands has a local peak of 43 at 1.6 eV. It is already over 1 at 0.3 eV, the lowest energy that is looked at, so no onset is given. A clear window, in which it stays under 1 just above the plasmon, is looked for only where the plasmon lies under 5 eV.", "The absorption of a small sphere of it in water has no strong, clear peak between 0.5 and 5 eV, but rises to 63 μm² per μm³ by 5 eV. The sphere's plasmon needs ε₁ near −3.5 and a small ε₂."]}, "run_times": {"this_property": ["r²SCAN single point with independent-particle optics (8 atoms, 432 k-points, 105 bands, k·p interpolation between the k-points): 77 s on 4 vCPUs (AMD EPYC)."]}}